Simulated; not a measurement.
{"series": "A film of polar (Pca2₁) Hf₀.₅Zr₀.₅O₂ (001), 8 cation planes thick, at the polar bulk's lattice, between two like electrodes, with 1/2 O removed and 1/2 F added for each outermost cation at the top face", "what_changes": "both electrodes", "about": "These values are gathered from the members' own records, and the series may have further members that aren't given here. A pair of members is compared in the methods that have both. The methods disagree on it if two put it in opposite orders, each by more than any stated margin, and it's otherwise too close to tell if one is within that margin. Signs are counted likewise. A percentage is null where the mean size is within the margin. Agreement between methods doesn't show that they're right.", "quantities": [{"quantity": "the electron barrier at the top electrode, with the polarisation pointing towards it, with HSE06's band edges, in eV", "methods_and_checks": ["Each is a shorted, periodic stack at 0 K, relaxed in r²SCAN+rVV10 in VASP from one domain, with interfaces that the learned potential PET-MAD proposed. The other methods are single points on that structure. The electrodes are strained onto the film, by amounts and in cells that can differ between members. An alloy is one ordered arrangement. A stack with an electrode of pure Fe, Co or Ni has collinear spin, and any other has no spin, even if it's magnetic. A barrier is the distance from the Fermi level to the film's band edge, extrapolated to its outermost cations along the straight line of the electrostatic potential at its middle's atoms, whose slope is the field. In a polar (001) fluorite that line is fitted with a tail from each face, which falls to 31% a plane, so its field is the one that the middle would have without the faces' distortions. The values with HSE06's edges are r²SCAN+rVV10's, moved by HSE06's shift of the edge in the film's bulk, so for one bulk their changes are r²SCAN+rVV10's own. These ideal interfaces miss our marks against measured ones, which are rough, oxidised and full of defects. Our 52 barriers with HSE06's edges are a mean of 0.6 eV (28%) off, counting three that we couldn't calculate as wholly wrong, and their changes between electrodes 0.47 eV (94%), with 71% of signs right. In GaN the Fermi level always came out too near the valence band, by up to 1.2 eV. In our own tests, HSE06 in the whole stack differed from its edges alone by a mean of 0.15 eV, and by up to 0.7 (25%). An electrode twice as thick moved two stacks' barriers by up to 0.07 eV (3%), and Quantum ESPRESSO matched VASP's PBEsol barriers to a mean of 0.01 eV (under 1%). Faces of nearly the same energy can have very different barriers, and the search can miss a lower one. Between HfO₂, Hf₀.₅Zr₀.₅O₂ and ZrO₂ on one electrode, beyond the usual shift between those films, 30% of the barriers differed by over 0.25 eV (14% of their mean), and the worst by 2.5 eV, which can reverse the change on switching. So such a difference may come from the face that was found, and not from the film or electrode."], "members": [{"member": "Mo(110)", "note": "Its cell has 79 Å², with an electrode strained by up to 3%. The film is reconstructed at the face that the polarisation points towards, which can move a barrier by several tenths of an eV.", "HSE06's edges on r²SCAN+rVV10's line-up": 2.07}, {"member": "N-ended TiN(111)", "note": "Its cell has 79 Å², with an electrode strained by up to 1%. The film is reconstructed at both faces, which can move a barrier by several tenths of an eV. It has doubts on a distorted electrode.", "HSE06's edges on r²SCAN+rVV10's line-up": 4.16}, {"member": "O-ended IrO₂(100)", "note": "Its cell has 79 Å², with an electrode strained by up to 5%. The film is reconstructed at both faces, which can move a barrier by several tenths of an eV. It has doubts on a distorted electrode.", "HSE06's edges on r²SCAN+rVV10's line-up": 2.34}, {"member": "O-ended RuO₂(100)", "note": "Its cell has 79 Å², with an electrode strained by up to 4%. The film is reconstructed at both faces, which can move a barrier by several tenths of an eV. It has doubts on a distorted electrode and spin.", "HSE06's edges on r²SCAN+rVV10's line-up": 2.62}, {"member": "RuAl(110)", "note": "Its cell has 79 Å², with an electrode strained by up to 3%. The film is reconstructed at the face that the polarisation points towards, which can move a barrier by several tenths of an eV.", "HSE06's edges on r²SCAN+rVV10's line-up": 2.68}, {"member": "Si-ended CoSi₂(001)", "note": "Its cell has 26 Å², with an electrode strained by up to 5%.", "HSE06's edges on r²SCAN+rVV10's line-up": 2.29}, {"member": "Ta-ended TaN(111)", "note": "Its cell has 79 Å², with an electrode strained by up to 3%. It has doubts on a distorted electrode.", "HSE06's edges on r²SCAN+rVV10's line-up": 2.0}, {"member": "Ti-ended TiN(111)", "note": "Its cell has 79 Å², with an electrode strained by up to 1%. The film is reconstructed at the face that the polarisation points towards, which can move a barrier by several tenths of an eV. It has doubts on spin.", "HSE06's edges on r²SCAN+rVV10's line-up": 1.2}, {"member": "W(110)", "note": "Its cell has 79 Å², with an electrode strained by up to 2%.", "HSE06's edges on r²SCAN+rVV10's line-up": 2.34}]}, {"quantity": "the electron barrier at the top electrode, with the polarisation pointing towards it, in eV", "methods_and_checks": ["Each is a shorted, periodic stack at 0 K, relaxed in r²SCAN+rVV10 in VASP from one domain, with interfaces that the learned potential PET-MAD proposed. The other methods are single points on that structure. The electrodes are strained onto the film, by amounts and in cells that can differ between members. An alloy is one ordered arrangement. A stack with an electrode of pure Fe, Co or Ni has collinear spin, and any other has no spin, even if it's magnetic. A barrier is the distance from the Fermi level to the film's band edge, extrapolated to its outermost cations along the straight line of the electrostatic potential at its middle's atoms, whose slope is the field. In a polar (001) fluorite that line is fitted with a tail from each face, which falls to 31% a plane, so its field is the one that the middle would have without the faces' distortions. These ideal interfaces miss our marks against measured ones, which are rough, oxidised and full of defects. Our 52 barriers with HSE06's edges are a mean of 0.6 eV (28%) off, counting three that we couldn't calculate as wholly wrong, and their changes between electrodes 0.47 eV (94%), with 71% of signs right. In GaN the Fermi level always came out too near the valence band, by up to 1.2 eV. In our own tests, HSE06 in the whole stack differed from its edges alone by a mean of 0.15 eV, and by up to 0.7 (25%). An electrode twice as thick moved two stacks' barriers by up to 0.07 eV (3%), and Quantum ESPRESSO matched VASP's PBEsol barriers to a mean of 0.01 eV (under 1%). Faces of nearly the same energy can have very different barriers, and the search can miss a lower one. Between HfO₂, Hf₀.₅Zr₀.₅O₂ and ZrO₂ on one electrode, beyond the usual shift between those films, 30% of the barriers differed by over 0.25 eV (14% of their mean), and the worst by 2.5 eV, which can reverse the change on switching. So such a difference may come from the face that was found, and not from the film or electrode."], "members": [{"member": "Mo(110)", "note": "Its cell has 79 Å², with an electrode strained by up to 3%. The film is reconstructed at the face that the polarisation points towards, which can move a barrier by several tenths of an eV.", "r²SCAN+rVV10": 1.64, "PBEsol": 1.38, "LDA": 1.33, "RPBE": 1.46, "TASK": 1.98}, {"member": "N-ended TiN(111)", "note": "Its cell has 79 Å², with an electrode strained by up to 1%. The film is reconstructed at both faces, which can move a barrier by several tenths of an eV. It has doubts on a distorted electrode.", "r²SCAN+rVV10": 3.74, "PBEsol": 3.4, "LDA": 3.36, "RPBE": 3.45, "TASK": 4.19}, {"member": "O-ended IrO₂(100)", "note": "Its cell has 79 Å², with an electrode strained by up to 5%. The film is reconstructed at both faces, which can move a barrier by several tenths of an eV. It has doubts on a distorted electrode.", "r²SCAN+rVV10": 1.92, "PBEsol": 1.55, "LDA": 1.5, "RPBE": 1.65, "TASK": 2.37}, {"member": "O-ended RuO₂(100)", "note": "Its cell has 79 Å², with an electrode strained by up to 4%. The film is reconstructed at both faces, which can move a barrier by several tenths of an eV. It has doubts on a distorted electrode and spin.", "r²SCAN+rVV10": 2.2, "PBEsol": 1.86, "LDA": 1.82, "RPBE": 1.96, "TASK": 2.62}, {"member": "RuAl(110)", "note": "Its cell has 79 Å², with an electrode strained by up to 3%. The film is reconstructed at the face that the polarisation points towards, which can move a barrier by several tenths of an eV.", "r²SCAN+rVV10": 2.26, "PBEsol": 1.96, "LDA": 1.9, "RPBE": 2.04, "TASK": 2.64}, {"member": "Si-ended CoSi₂(001)", "note": "Its cell has 26 Å², with an electrode strained by up to 5%.", "r²SCAN+rVV10": 1.87, "PBEsol": 1.58, "LDA": 1.52, "RPBE": 1.67, "TASK": 2.28}, {"member": "Ta-ended TaN(111)", "note": "Its cell has 79 Å², with an electrode strained by up to 3%. It has doubts on a distorted electrode.", "r²SCAN+rVV10": 1.58, "PBEsol": 1.32, "LDA": 1.28, "RPBE": 1.4, "TASK": 1.92}, {"member": "Ti-ended TiN(111)", "note": "Its cell has 79 Å², with an electrode strained by up to 1%. The film is reconstructed at the face that the polarisation points towards, which can move a barrier by several tenths of an eV. It has doubts on spin.", "r²SCAN+rVV10": 0.77, "PBEsol": 0.66, "LDA": 0.64, "RPBE": 0.69, "TASK": 0.95}, {"member": "W(110)", "note": "Its cell has 79 Å², with an electrode strained by up to 2%.", "r²SCAN+rVV10": 1.92, "PBEsol": 1.62, "LDA": 1.55, "RPBE": 1.7, "TASK": 2.28}], "agreement": {"margin": 0.05, "all methods": {"on_each_member's_sign": {"agree": 9, "disagree": 0}, "on_each_pair's_order": {"agree": 31, "disagree": 1, "too_close_to_tell": 4}}, "PBEsol against r²SCAN+rVV10": {"on_each_member's_sign": {"agree": 9, "disagree": 0}, "on_each_pair's_order": {"agree": 33, "disagree": 0, "too_close_to_tell": 3}, "mean_difference": -0.286, "mean_absolute_difference_as_percent_of_the_mean_size": 14.4, "mean_absolute_difference_in_changes_between_members_as_percent_of_their_mean_size": 9.6}, "LDA against r²SCAN+rVV10": {"on_each_member's_sign": {"agree": 9, "disagree": 0}, "on_each_pair's_order": {"agree": 32, "disagree": 0, "too_close_to_tell": 4}, "mean_difference": -0.333, "mean_absolute_difference_as_percent_of_the_mean_size": 16.8, "mean_absolute_difference_in_changes_between_members_as_percent_of_their_mean_size": 10.3}, "RPBE against r²SCAN+rVV10": {"on_each_member's_sign": {"agree": 9, "disagree": 0}, "on_each_pair's_order": {"agree": 33, "disagree": 0, "too_close_to_tell": 3}, "mean_difference": -0.209, "mean_absolute_difference_as_percent_of_the_mean_size": 10.5, "mean_absolute_difference_in_changes_between_members_as_percent_of_their_mean_size": 8.3}, "TASK against r²SCAN+rVV10": {"on_each_member's_sign": {"agree": 9, "disagree": 0}, "on_each_pair's_order": {"agree": 32, "disagree": 0, "too_close_to_tell": 4}, "mean_difference": 0.37, "mean_absolute_difference_as_percent_of_the_mean_size": 18.6, "mean_absolute_difference_in_changes_between_members_as_percent_of_their_mean_size": 10.7}}}, {"quantity": "the electron barrier at the top electrode, with the polarisation pointing away from it, with HSE06's band edges, in eV", "methods_and_checks": ["Each is a shorted, periodic stack at 0 K, relaxed in r²SCAN+rVV10 in VASP from one domain, with interfaces that the learned potential PET-MAD proposed. The other methods are single points on that structure. The electrodes are strained onto the film, by amounts and in cells that can differ between members. An alloy is one ordered arrangement. A stack with an electrode of pure Fe, Co or Ni has collinear spin, and any other has no spin, even if it's magnetic. A barrier is the distance from the Fermi level to the film's band edge, extrapolated to its outermost cations along the straight line of the electrostatic potential at its middle's atoms, whose slope is the field. In a polar (001) fluorite that line is fitted with a tail from each face, which falls to 31% a plane, so its field is the one that the middle would have without the faces' distortions. The values with HSE06's edges are r²SCAN+rVV10's, moved by HSE06's shift of the edge in the film's bulk, so for one bulk their changes are r²SCAN+rVV10's own. These ideal interfaces miss our marks against measured ones, which are rough, oxidised and full of defects. Our 52 barriers with HSE06's edges are a mean of 0.6 eV (28%) off, counting three that we couldn't calculate as wholly wrong, and their changes between electrodes 0.47 eV (94%), with 71% of signs right. In GaN the Fermi level always came out too near the valence band, by up to 1.2 eV. In our own tests, HSE06 in the whole stack differed from its edges alone by a mean of 0.15 eV, and by up to 0.7 (25%). An electrode twice as thick moved two stacks' barriers by up to 0.07 eV (3%), and Quantum ESPRESSO matched VASP's PBEsol barriers to a mean of 0.01 eV (under 1%). Faces of nearly the same energy can have very different barriers, and the search can miss a lower one. Between HfO₂, Hf₀.₅Zr₀.₅O₂ and ZrO₂ on one electrode, beyond the usual shift between those films, 30% of the barriers differed by over 0.25 eV (14% of their mean), and the worst by 2.5 eV, which can reverse the change on switching. So such a difference may come from the face that was found, and not from the film or electrode."], "members": [{"member": "Mo(110)", "note": "Its cell has 79 Å², with an electrode strained by up to 3%. The film is reconstructed at the face that the polarisation points towards, which can move a barrier by several tenths of an eV.", "HSE06's edges on r²SCAN+rVV10's line-up": 1.92}, {"member": "N-ended TiN(111)", "note": "Its cell has 79 Å², with an electrode strained by up to 1%. The film is reconstructed at both faces, which can move a barrier by several tenths of an eV. It has doubts on a distorted electrode.", "HSE06's edges on r²SCAN+rVV10's line-up": 3.24}, {"member": "O-ended IrO₂(100)", "note": "Its cell has 79 Å², with an electrode strained by up to 5%. The film is reconstructed at both faces, which can move a barrier by several tenths of an eV. It has doubts on a distorted electrode.", "HSE06's edges on r²SCAN+rVV10's line-up": 3.27}, {"member": "O-ended RuO₂(100)", "note": "Its cell has 79 Å², with an electrode strained by up to 4%. The film is reconstructed at both faces, which can move a barrier by several tenths of an eV. It has doubts on a distorted electrode and spin.", "HSE06's edges on r²SCAN+rVV10's line-up": 3.6}, {"member": "RuAl(110)", "note": "Its cell has 79 Å², with an electrode strained by up to 3%. The film is reconstructed at the face that the polarisation points towards, which can move a barrier by several tenths of an eV.", "HSE06's edges on r²SCAN+rVV10's line-up": 1.95}, {"member": "Si-ended CoSi₂(001)", "note": "Its cell has 26 Å², with an electrode strained by up to 5%.", "HSE06's edges on r²SCAN+rVV10's line-up": 1.61}, {"member": "Ta-ended TaN(111)", "note": "Its cell has 79 Å², with an electrode strained by up to 3%. It has doubts on a distorted electrode.", "HSE06's edges on r²SCAN+rVV10's line-up": 1.63}, {"member": "Ti-ended TiN(111)", "note": "Its cell has 79 Å², with an electrode strained by up to 1%. The film is reconstructed at the face that the polarisation points towards, which can move a barrier by several tenths of an eV. It has doubts on spin.", "HSE06's edges on r²SCAN+rVV10's line-up": 1.35}, {"member": "W(110)", "note": "Its cell has 79 Å², with an electrode strained by up to 2%.", "HSE06's edges on r²SCAN+rVV10's line-up": 1.75}]}, {"quantity": "the electron barrier at the top electrode, with the polarisation pointing away from it, in eV", "methods_and_checks": ["Each is a shorted, periodic stack at 0 K, relaxed in r²SCAN+rVV10 in VASP from one domain, with interfaces that the learned potential PET-MAD proposed. The other methods are single points on that structure. The electrodes are strained onto the film, by amounts and in cells that can differ between members. An alloy is one ordered arrangement. A stack with an electrode of pure Fe, Co or Ni has collinear spin, and any other has no spin, even if it's magnetic. A barrier is the distance from the Fermi level to the film's band edge, extrapolated to its outermost cations along the straight line of the electrostatic potential at its middle's atoms, whose slope is the field. In a polar (001) fluorite that line is fitted with a tail from each face, which falls to 31% a plane, so its field is the one that the middle would have without the faces' distortions. These ideal interfaces miss our marks against measured ones, which are rough, oxidised and full of defects. Our 52 barriers with HSE06's edges are a mean of 0.6 eV (28%) off, counting three that we couldn't calculate as wholly wrong, and their changes between electrodes 0.47 eV (94%), with 71% of signs right. In GaN the Fermi level always came out too near the valence band, by up to 1.2 eV. In our own tests, HSE06 in the whole stack differed from its edges alone by a mean of 0.15 eV, and by up to 0.7 (25%). An electrode twice as thick moved two stacks' barriers by up to 0.07 eV (3%), and Quantum ESPRESSO matched VASP's PBEsol barriers to a mean of 0.01 eV (under 1%). Faces of nearly the same energy can have very different barriers, and the search can miss a lower one. Between HfO₂, Hf₀.₅Zr₀.₅O₂ and ZrO₂ on one electrode, beyond the usual shift between those films, 30% of the barriers differed by over 0.25 eV (14% of their mean), and the worst by 2.5 eV, which can reverse the change on switching. So such a difference may come from the face that was found, and not from the film or electrode."], "members": [{"member": "Mo(110)", "note": "Its cell has 79 Å², with an electrode strained by up to 3%. The film is reconstructed at the face that the polarisation points towards, which can move a barrier by several tenths of an eV.", "r²SCAN+rVV10": 1.5, "PBEsol": 1.26, "LDA": 1.21, "RPBE": 1.32, "TASK": 1.8}, {"member": "N-ended TiN(111)", "note": "Its cell has 79 Å², with an electrode strained by up to 1%. The film is reconstructed at both faces, which can move a barrier by several tenths of an eV. It has doubts on a distorted electrode.", "r²SCAN+rVV10": 2.82, "PBEsol": 2.49, "LDA": 2.47, "RPBE": 2.55, "TASK": 3.22}, {"member": "O-ended IrO₂(100)", "note": "Its cell has 79 Å², with an electrode strained by up to 5%. The film is reconstructed at both faces, which can move a barrier by several tenths of an eV. It has doubts on a distorted electrode.", "r²SCAN+rVV10": 2.85, "PBEsol": 2.36, "LDA": 2.31, "RPBE": 2.46, "TASK": 3.4}, {"member": "O-ended RuO₂(100)", "note": "Its cell has 79 Å², with an electrode strained by up to 4%. The film is reconstructed at both faces, which can move a barrier by several tenths of an eV. It has doubts on a distorted electrode and spin.", "r²SCAN+rVV10": 3.17, "PBEsol": 2.69, "LDA": 2.65, "RPBE": 2.82, "TASK": 3.69}, {"member": "RuAl(110)", "note": "Its cell has 79 Å², with an electrode strained by up to 3%. The film is reconstructed at the face that the polarisation points towards, which can move a barrier by several tenths of an eV.", "r²SCAN+rVV10": 1.53, "PBEsol": 1.29, "LDA": 1.23, "RPBE": 1.34, "TASK": 1.83}, {"member": "Si-ended CoSi₂(001)", "note": "Its cell has 26 Å², with an electrode strained by up to 5%.", "r²SCAN+rVV10": 1.19, "PBEsol": 0.96, "LDA": 0.9, "RPBE": 1.03, "TASK": 1.51}, {"member": "Ta-ended TaN(111)", "note": "Its cell has 79 Å², with an electrode strained by up to 3%. It has doubts on a distorted electrode.", "r²SCAN+rVV10": 1.21, "PBEsol": 0.99, "LDA": 0.96, "RPBE": 1.04, "TASK": 1.46}, {"member": "Ti-ended TiN(111)", "note": "Its cell has 79 Å², with an electrode strained by up to 1%. The film is reconstructed at the face that the polarisation points towards, which can move a barrier by several tenths of an eV. It has doubts on spin.", "r²SCAN+rVV10": 0.93, "PBEsol": 0.78, "LDA": 0.75, "RPBE": 0.82, "TASK": 1.13}, {"member": "W(110)", "note": "Its cell has 79 Å², with an electrode strained by up to 2%.", "r²SCAN+rVV10": 1.33, "PBEsol": 1.08, "LDA": 1.02, "RPBE": 1.14, "TASK": 1.63}], "agreement": {"margin": 0.05, "all methods": {"on_each_member's_sign": {"agree": 9, "disagree": 0}, "on_each_pair's_order": {"agree": 33, "disagree": 1, "too_close_to_tell": 2}}, "PBEsol against r²SCAN+rVV10": {"on_each_member's_sign": {"agree": 9, "disagree": 0}, "on_each_pair's_order": {"agree": 33, "disagree": 0, "too_close_to_tell": 3}, "mean_difference": -0.292, "mean_absolute_difference_as_percent_of_the_mean_size": 15.9, "mean_absolute_difference_in_changes_between_members_as_percent_of_their_mean_size": 13.5}, "LDA against r²SCAN+rVV10": {"on_each_member's_sign": {"agree": 9, "disagree": 0}, "on_each_pair's_order": {"agree": 33, "disagree": 0, "too_close_to_tell": 3}, "mean_difference": -0.337, "mean_absolute_difference_as_percent_of_the_mean_size": 18.3, "mean_absolute_difference_in_changes_between_members_as_percent_of_their_mean_size": 13.8}, "RPBE against r²SCAN+rVV10": {"on_each_member's_sign": {"agree": 9, "disagree": 0}, "on_each_pair's_order": {"agree": 33, "disagree": 0, "too_close_to_tell": 3}, "mean_difference": -0.223, "mean_absolute_difference_as_percent_of_the_mean_size": 12.2, "mean_absolute_difference_in_changes_between_members_as_percent_of_their_mean_size": 10.9}, "TASK against r²SCAN+rVV10": {"on_each_member's_sign": {"agree": 9, "disagree": 0}, "on_each_pair's_order": {"agree": 33, "disagree": 0, "too_close_to_tell": 3}, "mean_difference": 0.349, "mean_absolute_difference_as_percent_of_the_mean_size": 19.0, "mean_absolute_difference_in_changes_between_members_as_percent_of_their_mean_size": 14.0}}}, {"quantity": "the upward polarisation in the film's middle, as a share of the bulk's at the same strain, after relaxing from the upward state", "methods_and_checks": ["Each is a shorted, periodic stack at 0 K, relaxed in r²SCAN+rVV10 in VASP from one domain, with interfaces that the learned potential PET-MAD proposed. The other methods are single points on that structure. The electrodes are strained onto the film, by amounts and in cells that can differ between members. An alloy is one ordered arrangement. A stack with an electrode of pure Fe, Co or Ni has collinear spin, and any other has no spin, even if it's magnetic. The barriers' changes on switching also miss our mark. Eight are a mean of 0.7 eV (130%) from measured ones, which is worse than guessing no change. SrRuO₃'s screening length on BaTiO₃ is 2.1 and 3.4 times two measured ones. An electrode twice as thick moved two stacks' changes by 0.05 eV (14 and 10%). Faces of nearly the same energy can have very different barriers, and the search can miss a lower one. Between HfO₂, Hf₀.₅Zr₀.₅O₂ and ZrO₂ on one electrode, beyond the usual shift between those films, 30% of the barriers differed by over 0.25 eV (14% of their mean), and the worst by 2.5 eV, which can reverse the change on switching. So such a difference may come from the face that was found, and not from the film or electrode."], "members": [{"member": "Mo(110)", "note": "Its cell has 79 Å², with an electrode strained by up to 3%. The film is reconstructed at the face that the polarisation points towards, which can move a barrier by several tenths of an eV.", "r²SCAN+rVV10": 1.0}, {"member": "N-ended TiN(111)", "note": "Its cell has 79 Å², with an electrode strained by up to 1%. The film is reconstructed at both faces, which can move a barrier by several tenths of an eV. It has doubts on a distorted electrode.", "r²SCAN+rVV10": 1.19}, {"member": "O-ended IrO₂(100)", "note": "Its cell has 79 Å², with an electrode strained by up to 5%. The film is reconstructed at both faces, which can move a barrier by several tenths of an eV. It has doubts on a distorted electrode.", "r²SCAN+rVV10": 0.63}, {"member": "O-ended RuO₂(100)", "note": "Its cell has 79 Å², with an electrode strained by up to 4%. The film is reconstructed at both faces, which can move a barrier by several tenths of an eV. It has doubts on a distorted electrode and spin.", "r²SCAN+rVV10": 0.71}, {"member": "RuAl(110)", "note": "Its cell has 79 Å², with an electrode strained by up to 3%. The film is reconstructed at the face that the polarisation points towards, which can move a barrier by several tenths of an eV.", "r²SCAN+rVV10": 1.09}, {"member": "Si-ended CoSi₂(001)", "note": "Its cell has 26 Å², with an electrode strained by up to 5%.", "r²SCAN+rVV10": 1.05}, {"member": "Ta-ended TaN(111)", "note": "Its cell has 79 Å², with an electrode strained by up to 3%. It has doubts on a distorted electrode.", "r²SCAN+rVV10": 1.12}, {"member": "Ti-ended TiN(111)", "note": "Its cell has 79 Å², with an electrode strained by up to 1%. The film is reconstructed at the face that the polarisation points towards, which can move a barrier by several tenths of an eV. It has doubts on spin.", "r²SCAN+rVV10": 0.97}, {"member": "W(110)", "note": "Its cell has 79 Å², with an electrode strained by up to 2%.", "r²SCAN+rVV10": 1.05}]}, {"quantity": "the downward polarisation in the film's middle, as a share of the bulk's at the same strain, after relaxing from the downward state", "methods_and_checks": ["Each is a shorted, periodic stack at 0 K, relaxed in r²SCAN+rVV10 in VASP from one domain, with interfaces that the learned potential PET-MAD proposed. The other methods are single points on that structure. The electrodes are strained onto the film, by amounts and in cells that can differ between members. An alloy is one ordered arrangement. A stack with an electrode of pure Fe, Co or Ni has collinear spin, and any other has no spin, even if it's magnetic. The barriers' changes on switching also miss our mark. Eight are a mean of 0.7 eV (130%) from measured ones, which is worse than guessing no change. SrRuO₃'s screening length on BaTiO₃ is 2.1 and 3.4 times two measured ones. An electrode twice as thick moved two stacks' changes by 0.05 eV (14 and 10%). Faces of nearly the same energy can have very different barriers, and the search can miss a lower one. Between HfO₂, Hf₀.₅Zr₀.₅O₂ and ZrO₂ on one electrode, beyond the usual shift between those films, 30% of the barriers differed by over 0.25 eV (14% of their mean), and the worst by 2.5 eV, which can reverse the change on switching. So such a difference may come from the face that was found, and not from the film or electrode."], "members": [{"member": "Mo(110)", "note": "Its cell has 79 Å², with an electrode strained by up to 3%. The film is reconstructed at the face that the polarisation points towards, which can move a barrier by several tenths of an eV.", "r²SCAN+rVV10": 0.99}, {"member": "N-ended TiN(111)", "note": "Its cell has 79 Å², with an electrode strained by up to 1%. The film is reconstructed at both faces, which can move a barrier by several tenths of an eV. It has doubts on a distorted electrode.", "r²SCAN+rVV10": 1.24}, {"member": "O-ended IrO₂(100)", "note": "Its cell has 79 Å², with an electrode strained by up to 5%. The film is reconstructed at both faces, which can move a barrier by several tenths of an eV. It has doubts on a distorted electrode.", "r²SCAN+rVV10": 0.74}, {"member": "O-ended RuO₂(100)", "note": "Its cell has 79 Å², with an electrode strained by up to 4%. The film is reconstructed at both faces, which can move a barrier by several tenths of an eV. It has doubts on a distorted electrode and spin.", "r²SCAN+rVV10": 0.76}, {"member": "RuAl(110)", "note": "Its cell has 79 Å², with an electrode strained by up to 3%. The film is reconstructed at the face that the polarisation points towards, which can move a barrier by several tenths of an eV.", "r²SCAN+rVV10": 1.03}, {"member": "Si-ended CoSi₂(001)", "note": "Its cell has 26 Å², with an electrode strained by up to 5%.", "r²SCAN+rVV10": 1.05}, {"member": "Ta-ended TaN(111)", "note": "Its cell has 79 Å², with an electrode strained by up to 3%. It has doubts on a distorted electrode.", "r²SCAN+rVV10": 1.08}, {"member": "Ti-ended TiN(111)", "note": "Its cell has 79 Å², with an electrode strained by up to 1%. The film is reconstructed at the face that the polarisation points towards, which can move a barrier by several tenths of an eV. It has doubts on spin.", "r²SCAN+rVV10": 0.9}, {"member": "W(110)", "note": "Its cell has 79 Å², with an electrode strained by up to 2%.", "r²SCAN+rVV10": 1.12}]}, {"quantity": "the top electrode's electron barrier with the polarisation pointing away from it, less that with it pointing towards it, in eV", "methods_and_checks": ["Each is a shorted, periodic stack at 0 K, relaxed in r²SCAN+rVV10 in VASP from one domain, with interfaces that the learned potential PET-MAD proposed. The other methods are single points on that structure. The electrodes are strained onto the film, by amounts and in cells that can differ between members. An alloy is one ordered arrangement. A stack with an electrode of pure Fe, Co or Ni has collinear spin, and any other has no spin, even if it's magnetic. A barrier is the distance from the Fermi level to the film's band edge, extrapolated to its outermost cations along the straight line of the electrostatic potential at its middle's atoms, whose slope is the field. In a polar (001) fluorite that line is fitted with a tail from each face, which falls to 31% a plane, so its field is the one that the middle would have without the faces' distortions. A cubic electrode on a perovskite starts from one registry in both polarities, and otherwise each polarity has its own lowest interfaces. A change in their bonding can outweigh the imperfect screening, and reverse the sign. The barriers' changes on switching also miss our mark. Eight are a mean of 0.7 eV (130%) from measured ones, which is worse than guessing no change. SrRuO₃'s screening length on BaTiO₃ is 2.1 and 3.4 times two measured ones. An electrode twice as thick moved two stacks' changes by 0.05 eV (14 and 10%). Faces of nearly the same energy can have very different barriers, and the search can miss a lower one. Between HfO₂, Hf₀.₅Zr₀.₅O₂ and ZrO₂ on one electrode, beyond the usual shift between those films, 30% of the barriers differed by over 0.25 eV (14% of their mean), and the worst by 2.5 eV, which can reverse the change on switching. So such a difference may come from the face that was found, and not from the film or electrode."], "members": [{"member": "Mo(110)", "note": "Its cell has 79 Å², with an electrode strained by up to 3%. The film is reconstructed at the face that the polarisation points towards, which can move a barrier by several tenths of an eV.", "r²SCAN+rVV10": -0.14, "PBEsol": -0.12, "LDA": -0.13, "RPBE": -0.14, "TASK": -0.18}, {"member": "N-ended TiN(111)", "note": "Its cell has 79 Å², with an electrode strained by up to 1%. The film is reconstructed at both faces, which can move a barrier by several tenths of an eV. It has doubts on a distorted electrode.", "r²SCAN+rVV10": -0.92, "PBEsol": -0.91, "LDA": -0.88, "RPBE": -0.91, "TASK": -0.97}, {"member": "O-ended IrO₂(100)", "note": "Its cell has 79 Å², with an electrode strained by up to 5%. The film is reconstructed at both faces, which can move a barrier by several tenths of an eV. It has doubts on a distorted electrode.", "r²SCAN+rVV10": 0.93, "PBEsol": 0.81, "LDA": 0.81, "RPBE": 0.81, "TASK": 1.03}, {"member": "O-ended RuO₂(100)", "note": "Its cell has 79 Å², with an electrode strained by up to 4%. The film is reconstructed at both faces, which can move a barrier by several tenths of an eV. It has doubts on a distorted electrode and spin.", "r²SCAN+rVV10": 0.97, "PBEsol": 0.83, "LDA": 0.83, "RPBE": 0.85, "TASK": 1.07}, {"member": "RuAl(110)", "note": "Its cell has 79 Å², with an electrode strained by up to 3%. The film is reconstructed at the face that the polarisation points towards, which can move a barrier by several tenths of an eV.", "r²SCAN+rVV10": -0.73, "PBEsol": -0.67, "LDA": -0.67, "RPBE": -0.7, "TASK": -0.81}, {"member": "Si-ended CoSi₂(001)", "note": "Its cell has 26 Å², with an electrode strained by up to 5%.", "r²SCAN+rVV10": -0.68, "PBEsol": -0.62, "LDA": -0.62, "RPBE": -0.64, "TASK": -0.77}, {"member": "Ta-ended TaN(111)", "note": "Its cell has 79 Å², with an electrode strained by up to 3%. It has doubts on a distorted electrode.", "r²SCAN+rVV10": -0.37, "PBEsol": -0.33, "LDA": -0.32, "RPBE": -0.36, "TASK": -0.46}, {"member": "Ti-ended TiN(111)", "note": "Its cell has 79 Å², with an electrode strained by up to 1%. The film is reconstructed at the face that the polarisation points towards, which can move a barrier by several tenths of an eV. It has doubts on spin.", "r²SCAN+rVV10": 0.15, "PBEsol": 0.12, "LDA": 0.11, "RPBE": 0.12, "TASK": 0.18}, {"member": "W(110)", "note": "Its cell has 79 Å², with an electrode strained by up to 2%.", "r²SCAN+rVV10": -0.59, "PBEsol": -0.54, "LDA": -0.53, "RPBE": -0.56, "TASK": -0.65}], "agreement": {"margin": 0.05, "all methods": {"on_each_member's_sign": {"agree": 9, "disagree": 0}, "on_each_pair's_order": {"agree": 34, "disagree": 0, "too_close_to_tell": 2}}, "PBEsol against r²SCAN+rVV10": {"on_each_member's_sign": {"agree": 9, "disagree": 0}, "on_each_pair's_order": {"agree": 34, "disagree": 0, "too_close_to_tell": 2}, "mean_difference": -0.00556, "mean_absolute_difference_as_percent_of_the_mean_size": 9.7, "mean_absolute_difference_in_changes_between_members_as_percent_of_their_mean_size": 10.4}, "LDA against r²SCAN+rVV10": {"on_each_member's_sign": {"agree": 9, "disagree": 0}, "on_each_pair's_order": {"agree": 34, "disagree": 0, "too_close_to_tell": 2}, "mean_difference": -0.00222, "mean_absolute_difference_as_percent_of_the_mean_size": 10.6, "mean_absolute_difference_in_changes_between_members_as_percent_of_their_mean_size": 10.8}, "RPBE against r²SCAN+rVV10": {"on_each_member's_sign": {"agree": 9, "disagree": 0}, "on_each_pair's_order": {"agree": 34, "disagree": 0, "too_close_to_tell": 2}, "mean_difference": -0.0167, "mean_absolute_difference_as_percent_of_the_mean_size": 7.1, "mean_absolute_difference_in_changes_between_members_as_percent_of_their_mean_size": 8.3}, "TASK against r²SCAN+rVV10": {"on_each_member's_sign": {"agree": 9, "disagree": 0}, "on_each_pair's_order": {"agree": 34, "disagree": 0, "too_close_to_tell": 2}, "mean_difference": -0.02, "mean_absolute_difference_as_percent_of_the_mean_size": 11.7, "mean_absolute_difference_in_changes_between_members_as_percent_of_their_mean_size": 10.7}}}, {"quantity": "the top electrode's effective screening length, in Å", "methods_and_checks": ["Each is a shorted, periodic stack at 0 K, relaxed in r²SCAN+rVV10 in VASP from one domain, with interfaces that the learned potential PET-MAD proposed. The other methods are single points on that structure. The electrodes are strained onto the film, by amounts and in cells that can differ between members. An alloy is one ordered arrangement. A stack with an electrode of pure Fe, Co or Ni has collinear spin, and any other has no spin, even if it's magnetic. A barrier is the distance from the Fermi level to the film's band edge, extrapolated to its outermost cations along the straight line of the electrostatic potential at its middle's atoms, whose slope is the field. In a polar (001) fluorite that line is fitted with a tail from each face, which falls to 31% a plane, so its field is the one that the middle would have without the faces' distortions. The effective screening length is ε₀ times the barrier's change on switching, over the displacement field's. A cubic electrode on a perovskite starts from one registry in both polarities, and otherwise each polarity has its own lowest interfaces. A change in their bonding can outweigh the imperfect screening, and reverse the sign. The barriers' changes on switching also miss our mark. Eight are a mean of 0.7 eV (130%) from measured ones, which is worse than guessing no change. SrRuO₃'s screening length on BaTiO₃ is 2.1 and 3.4 times two measured ones. An electrode twice as thick moved two stacks' changes by 0.05 eV (14 and 10%). Faces of nearly the same energy can have very different barriers, and the search can miss a lower one. Between HfO₂, Hf₀.₅Zr₀.₅O₂ and ZrO₂ on one electrode, beyond the usual shift between those films, 30% of the barriers differed by over 0.25 eV (14% of their mean), and the worst by 2.5 eV, which can reverse the change on switching. So such a difference may come from the face that was found, and not from the film or electrode."], "members": [{"member": "Mo(110)", "note": "Its cell has 79 Å², with an electrode strained by up to 3%. The film is reconstructed at the face that the polarisation points towards, which can move a barrier by several tenths of an eV.", "r²SCAN+rVV10": -0.011}, {"member": "N-ended TiN(111)", "note": "Its cell has 79 Å², with an electrode strained by up to 1%. The film is reconstructed at both faces, which can move a barrier by several tenths of an eV. It has doubts on a distorted electrode.", "r²SCAN+rVV10": -0.058}, {"member": "O-ended IrO₂(100)", "note": "Its cell has 79 Å², with an electrode strained by up to 5%. The film is reconstructed at both faces, which can move a barrier by several tenths of an eV. It has doubts on a distorted electrode.", "r²SCAN+rVV10": 0.123}, {"member": "O-ended RuO₂(100)", "note": "Its cell has 79 Å², with an electrode strained by up to 4%. The film is reconstructed at both faces, which can move a barrier by several tenths of an eV. It has doubts on a distorted electrode and spin.", "r²SCAN+rVV10": 0.117}, {"member": "RuAl(110)", "note": "Its cell has 79 Å², with an electrode strained by up to 3%. The film is reconstructed at the face that the polarisation points towards, which can move a barrier by several tenths of an eV.", "r²SCAN+rVV10": -0.055}, {"member": "Si-ended CoSi₂(001)", "note": "Its cell has 26 Å², with an electrode strained by up to 5%.", "r²SCAN+rVV10": -0.052}, {"member": "Ta-ended TaN(111)", "note": "Its cell has 79 Å², with an electrode strained by up to 3%. It has doubts on a distorted electrode.", "r²SCAN+rVV10": -0.026}, {"member": "Ti-ended TiN(111)", "note": "Its cell has 79 Å², with an electrode strained by up to 1%. The film is reconstructed at the face that the polarisation points towards, which can move a barrier by several tenths of an eV. It has doubts on spin.", "r²SCAN+rVV10": 0.013}, {"member": "W(110)", "note": "Its cell has 79 Å², with an electrode strained by up to 2%.", "r²SCAN+rVV10": -0.043}]}, {"quantity": "the built-in voltage, as the top's electron barrier less the bottom's at no displacement field, in V", "methods_and_checks": ["Each is a shorted, periodic stack at 0 K, relaxed in r²SCAN+rVV10 in VASP from one domain, with interfaces that the learned potential PET-MAD proposed. The other methods are single points on that structure. The electrodes are strained onto the film, by amounts and in cells that can differ between members. An alloy is one ordered arrangement. A stack with an electrode of pure Fe, Co or Ni has collinear spin, and any other has no spin, even if it's magnetic. A barrier is the distance from the Fermi level to the film's band edge, extrapolated to its outermost cations along the straight line of the electrostatic potential at its middle's atoms, whose slope is the field. In a polar (001) fluorite that line is fitted with a tail from each face, which falls to 31% a plane, so its field is the one that the middle would have without the faces' distortions. The four built-in voltages that we checked against measurements were a mean of 1.3 V (about 190%) off, and two had the wrong sign. Faces of nearly the same energy can have very different barriers, and the search can miss a lower one. Between HfO₂, Hf₀.₅Zr₀.₅O₂ and ZrO₂ on one electrode, beyond the usual shift between those films, 30% of the barriers differed by over 0.25 eV (14% of their mean), and the worst by 2.5 eV, which can reverse the change on switching. So such a difference may come from the face that was found, and not from the film or electrode."], "members": [{"member": "Mo(110)", "note": "Its cell has 79 Å², with an electrode strained by up to 3%. The film is reconstructed at the face that the polarisation points towards, which can move a barrier by several tenths of an eV.", "r²SCAN+rVV10": 0.02, "PBEsol": 0.01, "LDA": 0.01, "RPBE": 0.01, "TASK": 0.02}, {"member": "N-ended TiN(111)", "note": "Its cell has 79 Å², with an electrode strained by up to 1%. The film is reconstructed at both faces, which can move a barrier by several tenths of an eV. It has doubts on a distorted electrode.", "r²SCAN+rVV10": -0.14, "PBEsol": -0.11, "LDA": -0.1, "RPBE": -0.11, "TASK": -0.18}, {"member": "O-ended IrO₂(100)", "note": "Its cell has 79 Å², with an electrode strained by up to 5%. The film is reconstructed at both faces, which can move a barrier by several tenths of an eV. It has doubts on a distorted electrode.", "r²SCAN+rVV10": -0.42, "PBEsol": -0.39, "LDA": -0.39, "RPBE": -0.39, "TASK": -0.45}, {"member": "O-ended RuO₂(100)", "note": "Its cell has 79 Å², with an electrode strained by up to 4%. The film is reconstructed at both faces, which can move a barrier by several tenths of an eV. It has doubts on a distorted electrode and spin.", "r²SCAN+rVV10": -0.18, "PBEsol": -0.16, "LDA": -0.16, "RPBE": -0.16, "TASK": -0.2}, {"member": "RuAl(110)", "note": "Its cell has 79 Å², with an electrode strained by up to 3%. The film is reconstructed at the face that the polarisation points towards, which can move a barrier by several tenths of an eV.", "r²SCAN+rVV10": 0.18, "PBEsol": 0.17, "LDA": 0.17, "RPBE": 0.17, "TASK": 0.17}, {"member": "Si-ended CoSi₂(001)", "note": "Its cell has 26 Å², with an electrode strained by up to 5%.", "r²SCAN+rVV10": -0.04, "PBEsol": -0.04, "LDA": -0.03, "RPBE": -0.04, "TASK": -0.03}, {"member": "Ta-ended TaN(111)", "note": "Its cell has 79 Å², with an electrode strained by up to 3%. It has doubts on a distorted electrode.", "r²SCAN+rVV10": 0.07, "PBEsol": 0.05, "LDA": 0.05, "RPBE": 0.06, "TASK": 0.08}, {"member": "Ti-ended TiN(111)", "note": "Its cell has 79 Å², with an electrode strained by up to 1%. The film is reconstructed at the face that the polarisation points towards, which can move a barrier by several tenths of an eV. It has doubts on spin.", "r²SCAN+rVV10": 0.2, "PBEsol": 0.19, "LDA": 0.18, "RPBE": 0.2, "TASK": 0.22}, {"member": "W(110)", "note": "Its cell has 79 Å², with an electrode strained by up to 2%.", "r²SCAN+rVV10": -0.15, "PBEsol": -0.15, "LDA": -0.15, "RPBE": -0.15, "TASK": -0.15}], "agreement": {"margin": 0.05, "all methods": {"on_each_member's_sign": {"agree": 6, "disagree": 0, "too_close_to_tell": 3}, "on_each_pair's_order": {"agree": 30, "disagree": 0, "too_close_to_tell": 6}}, "PBEsol against r²SCAN+rVV10": {"on_each_member's_sign": {"agree": 6, "disagree": 0, "too_close_to_tell": 3}, "on_each_pair's_order": {"agree": 30, "disagree": 0, "too_close_to_tell": 6}, "mean_difference": 0.00333, "mean_absolute_difference_as_percent_of_the_mean_size": 9.3, "mean_absolute_difference_in_changes_between_members_as_percent_of_their_mean_size": 9.4}, "LDA against r²SCAN+rVV10": {"on_each_member's_sign": {"agree": 6, "disagree": 0, "too_close_to_tell": 3}, "on_each_pair's_order": {"agree": 30, "disagree": 0, "too_close_to_tell": 6}, "mean_difference": 0.00444, "mean_absolute_difference_as_percent_of_the_mean_size": 11.4, "mean_absolute_difference_in_changes_between_members_as_percent_of_their_mean_size": 11.3}, "RPBE against r²SCAN+rVV10": {"on_each_member's_sign": {"agree": 7, "disagree": 0, "too_close_to_tell": 2}, "on_each_pair's_order": {"agree": 30, "disagree": 0, "too_close_to_tell": 6}, "mean_difference": 0.00556, "mean_absolute_difference_as_percent_of_the_mean_size": 7.9, "mean_absolute_difference_in_changes_between_members_as_percent_of_their_mean_size": 8.2}, "TASK against r²SCAN+rVV10": {"on_each_member's_sign": {"agree": 7, "disagree": 0, "too_close_to_tell": 2}, "on_each_pair's_order": {"agree": 30, "disagree": 0, "too_close_to_tell": 6}, "mean_difference": -0.00667, "mean_absolute_difference_as_percent_of_the_mean_size": 10.0, "mean_absolute_difference_in_changes_between_members_as_percent_of_their_mean_size": 10.3}}}, {"quantity": "the energy polarised upwards less downwards, in J/m²", "methods_and_checks": ["Each is a shorted, periodic stack at 0 K, relaxed in r²SCAN+rVV10 in VASP from one domain, with interfaces that the learned potential PET-MAD proposed. The other methods are single points on that structure. The electrodes are strained onto the film, by amounts and in cells that can differ between members. An alloy is one ordered arrangement. A stack with an electrode of pure Fe, Co or Ni has collinear spin, and any other has no spin, even if it's magnetic. These energies have no measured values to be checked against. Faces of nearly the same energy can have very different barriers, and the search can miss a lower one. Between HfO₂, Hf₀.₅Zr₀.₅O₂ and ZrO₂ on one electrode, beyond the usual shift between those films, 30% of the barriers differed by over 0.25 eV (14% of their mean), and the worst by 2.5 eV, which can reverse the change on switching. So such a difference may come from the face that was found, and not from the film or electrode."], "members": [{"member": "Mo(110)", "note": "Its cell has 79 Å², with an electrode strained by up to 3%. The film is reconstructed at the face that the polarisation points towards, which can move a barrier by several tenths of an eV.", "r²SCAN+rVV10": -0.14, "PBEsol": -0.14, "LDA": -0.15, "RPBE": -0.11}, {"member": "N-ended TiN(111)", "note": "Its cell has 79 Å², with an electrode strained by up to 1%. The film is reconstructed at both faces, which can move a barrier by several tenths of an eV. It has doubts on a distorted electrode.", "r²SCAN+rVV10": 0.02, "PBEsol": 0.16, "LDA": 0.03, "RPBE": 0.4}, {"member": "O-ended IrO₂(100)", "note": "Its cell has 79 Å², with an electrode strained by up to 5%. The film is reconstructed at both faces, which can move a barrier by several tenths of an eV. It has doubts on a distorted electrode.", "r²SCAN+rVV10": 0.35, "PBEsol": 0.29, "LDA": 0.32, "RPBE": 0.23}, {"member": "O-ended RuO₂(100)", "note": "Its cell has 79 Å², with an electrode strained by up to 4%. The film is reconstructed at both faces, which can move a barrier by several tenths of an eV. It has doubts on a distorted electrode and spin.", "r²SCAN+rVV10": 0.34, "PBEsol": 0.3, "LDA": 0.31, "RPBE": 0.29}, {"member": "RuAl(110)", "note": "Its cell has 79 Å², with an electrode strained by up to 3%. The film is reconstructed at the face that the polarisation points towards, which can move a barrier by several tenths of an eV.", "r²SCAN+rVV10": -0.26, "PBEsol": -0.24, "LDA": -0.22, "RPBE": -0.23}, {"member": "Si-ended CoSi₂(001)", "note": "Its cell has 26 Å², with an electrode strained by up to 5%.", "r²SCAN+rVV10": -0.19, "PBEsol": -0.12, "LDA": -0.11, "RPBE": -0.15}, {"member": "Ta-ended TaN(111)", "note": "Its cell has 79 Å², with an electrode strained by up to 3%. It has doubts on a distorted electrode.", "r²SCAN+rVV10": -0.4, "PBEsol": -0.28, "LDA": -0.2, "RPBE": -0.47}, {"member": "Ti-ended TiN(111)", "note": "Its cell has 79 Å², with an electrode strained by up to 1%. The film is reconstructed at the face that the polarisation points towards, which can move a barrier by several tenths of an eV. It has doubts on spin.", "r²SCAN+rVV10": -0.19, "PBEsol": -0.1, "LDA": -0.04, "RPBE": -0.22}, {"member": "W(110)", "note": "Its cell has 79 Å², with an electrode strained by up to 2%.", "r²SCAN+rVV10": -0.13, "PBEsol": -0.14, "LDA": -0.15, "RPBE": -0.05}], "agreement": {"margin": 0.03, "all methods": {"on_each_member's_sign": {"agree": 8, "disagree": 0, "too_close_to_tell": 1}, "on_each_pair's_order": {"agree": 25, "disagree": 7, "too_close_to_tell": 4}}, "PBEsol against r²SCAN+rVV10": {"on_each_member's_sign": {"agree": 8, "disagree": 0, "too_close_to_tell": 1}, "on_each_pair's_order": {"agree": 29, "disagree": 2, "too_close_to_tell": 5}, "mean_difference": 0.0367, "mean_absolute_difference_as_percent_of_the_mean_size": 27.2, "mean_absolute_difference_in_changes_between_members_as_percent_of_their_mean_size": 29.4}, "LDA against r²SCAN+rVV10": {"on_each_member's_sign": {"agree": 8, "disagree": 0, "too_close_to_tell": 1}, "on_each_pair's_order": {"agree": 28, "disagree": 4, "too_close_to_tell": 4}, "mean_difference": 0.0433, "mean_absolute_difference_as_percent_of_the_mean_size": 28.2, "mean_absolute_difference_in_changes_between_members_as_percent_of_their_mean_size": 32.4}, "RPBE against r²SCAN+rVV10": {"on_each_member's_sign": {"agree": 8, "disagree": 0, "too_close_to_tell": 1}, "on_each_pair's_order": {"agree": 30, "disagree": 2, "too_close_to_tell": 4}, "mean_difference": 0.0322, "mean_absolute_difference_as_percent_of_the_mean_size": 41.1, "mean_absolute_difference_in_changes_between_members_as_percent_of_their_mean_size": 50.9}}}, {"quantity": "the energy of the change, with the film polarised upwards, in eV for each atom or OH added, removed or replaced, against the gases' molecules", "methods_and_checks": ["Each is a shorted, periodic stack at 0 K, relaxed in r²SCAN+rVV10 in VASP from one domain, with interfaces that the learned potential PET-MAD proposed. The other methods are single points on that structure. The electrodes are strained onto the film, by amounts and in cells that can differ between members. An alloy is one ordered arrangement. A stack with an electrode of pure Fe, Co or Ni has collinear spin, and any other has no spin, even if it's magnetic. These energies have no measured values to be checked against. Faces of nearly the same energy can have very different barriers, and the search can miss a lower one. Between HfO₂, Hf₀.₅Zr₀.₅O₂ and ZrO₂ on one electrode, beyond the usual shift between those films, 30% of the barriers differed by over 0.25 eV (14% of their mean), and the worst by 2.5 eV, which can reverse the change on switching. So such a difference may come from the face that was found, and not from the film or electrode."], "members": [{"member": "Mo(110)", "note": "Its cell has 79 Å², with an electrode strained by up to 3%. The film is reconstructed at the face that the polarisation points towards, which can move a barrier by several tenths of an eV.", "r²SCAN+rVV10": 0.1, "PBEsol": 0.28, "LDA": 0.35, "RPBE": 0.15}, {"member": "N-ended TiN(111)", "note": "Its cell has 79 Å², with an electrode strained by up to 1%. The film is reconstructed at both faces, which can move a barrier by several tenths of an eV. It has doubts on a distorted electrode.", "r²SCAN+rVV10": -1.43, "PBEsol": -1.37, "LDA": -1.38, "RPBE": -1.29}, {"member": "O-ended IrO₂(100)", "note": "Its cell has 79 Å², with an electrode strained by up to 5%. The film is reconstructed at both faces, which can move a barrier by several tenths of an eV. It has doubts on a distorted electrode.", "r²SCAN+rVV10": -0.95, "PBEsol": -0.65, "LDA": -0.58, "RPBE": -0.84}, {"member": "O-ended RuO₂(100)", "note": "Its cell has 79 Å², with an electrode strained by up to 4%. The film is reconstructed at both faces, which can move a barrier by several tenths of an eV. It has doubts on a distorted electrode and spin.", "r²SCAN+rVV10": -1.37, "PBEsol": -1.06, "LDA": -0.99, "RPBE": -1.24}, {"member": "RuAl(110)", "note": "Its cell has 79 Å², with an electrode strained by up to 3%. The film is reconstructed at the face that the polarisation points towards, which can move a barrier by several tenths of an eV.", "r²SCAN+rVV10": -0.26, "PBEsol": -0.11, "LDA": 0.0, "RPBE": -0.28}, {"member": "Si-ended CoSi₂(001)", "note": "Its cell has 26 Å², with an electrode strained by up to 5%.", "r²SCAN+rVV10": 0.23, "PBEsol": 0.4, "LDA": 0.47, "RPBE": 0.31}, {"member": "Ta-ended TaN(111)", "note": "Its cell has 79 Å², with an electrode strained by up to 3%. It has doubts on a distorted electrode.", "r²SCAN+rVV10": 0.16, "PBEsol": 0.32, "LDA": 0.39, "RPBE": 0.22}, {"member": "Ti-ended TiN(111)", "note": "Its cell has 79 Å², with an electrode strained by up to 1%. The film is reconstructed at the face that the polarisation points towards, which can move a barrier by several tenths of an eV. It has doubts on spin.", "r²SCAN+rVV10": 0.64, "PBEsol": 0.75, "LDA": 0.9, "RPBE": 0.47}, {"member": "W(110)", "note": "Its cell has 79 Å², with an electrode strained by up to 2%.", "r²SCAN+rVV10": 0.21, "PBEsol": 0.41, "LDA": 0.47, "RPBE": 0.28}], "agreement": {"margin": 0.05, "all methods": {"on_each_member's_sign": {"agree": 8, "disagree": 0, "too_close_to_tell": 1}, "on_each_pair's_order": {"agree": 32, "disagree": 0, "too_close_to_tell": 4}}, "PBEsol against r²SCAN+rVV10": {"on_each_member's_sign": {"agree": 9, "disagree": 0}, "on_each_pair's_order": {"agree": 33, "disagree": 0, "too_close_to_tell": 3}, "mean_difference": 0.182, "mean_absolute_difference_as_percent_of_the_mean_size": 30.7, "mean_absolute_difference_in_changes_between_members_as_percent_of_their_mean_size": 10.7}, "LDA against r²SCAN+rVV10": {"on_each_member's_sign": {"agree": 8, "disagree": 0, "too_close_to_tell": 1}, "on_each_pair's_order": {"agree": 33, "disagree": 0, "too_close_to_tell": 3}, "mean_difference": 0.256, "mean_absolute_difference_as_percent_of_the_mean_size": 43.0, "mean_absolute_difference_in_changes_between_members_as_percent_of_their_mean_size": 11.3}, "RPBE against r²SCAN+rVV10": {"on_each_member's_sign": {"agree": 9, "disagree": 0}, "on_each_pair's_order": {"agree": 33, "disagree": 0, "too_close_to_tell": 3}, "mean_difference": 0.05, "mean_absolute_difference_as_percent_of_the_mean_size": 15.5, "mean_absolute_difference_in_changes_between_members_as_percent_of_their_mean_size": 11.6}}}, {"quantity": "the energy of the change, with the film polarised downwards, in eV for each atom or OH added, removed or replaced, against the gases' molecules", "methods_and_checks": ["Each is a shorted, periodic stack at 0 K, relaxed in r²SCAN+rVV10 in VASP from one domain, with interfaces that the learned potential PET-MAD proposed. The other methods are single points on that structure. The electrodes are strained onto the film, by amounts and in cells that can differ between members. An alloy is one ordered arrangement. A stack with an electrode of pure Fe, Co or Ni has collinear spin, and any other has no spin, even if it's magnetic. These energies have no measured values to be checked against. Faces of nearly the same energy can have very different barriers, and the search can miss a lower one. Between HfO₂, Hf₀.₅Zr₀.₅O₂ and ZrO₂ on one electrode, beyond the usual shift between those films, 30% of the barriers differed by over 0.25 eV (14% of their mean), and the worst by 2.5 eV, which can reverse the change on switching. So such a difference may come from the face that was found, and not from the film or electrode."], "members": [{"member": "Mo(110)", "note": "Its cell has 79 Å², with an electrode strained by up to 3%. The film is reconstructed at the face that the polarisation points towards, which can move a barrier by several tenths of an eV.", "r²SCAN+rVV10": 0.32, "PBEsol": 0.52, "LDA": 0.59, "RPBE": 0.33}, {"member": "N-ended TiN(111)", "note": "Its cell has 79 Å², with an electrode strained by up to 1%. The film is reconstructed at both faces, which can move a barrier by several tenths of an eV. It has doubts on a distorted electrode.", "r²SCAN+rVV10": -1.45, "PBEsol": -1.63, "LDA": -1.44, "RPBE": -1.95}, {"member": "O-ended IrO₂(100)", "note": "Its cell has 79 Å², with an electrode strained by up to 5%. The film is reconstructed at both faces, which can move a barrier by several tenths of an eV. It has doubts on a distorted electrode.", "r²SCAN+rVV10": -1.52, "PBEsol": -1.13, "LDA": -1.1, "RPBE": -1.23}, {"member": "O-ended RuO₂(100)", "note": "Its cell has 79 Å², with an electrode strained by up to 4%. The film is reconstructed at both faces, which can move a barrier by several tenths of an eV. It has doubts on a distorted electrode and spin.", "r²SCAN+rVV10": -1.93, "PBEsol": -1.56, "LDA": -1.51, "RPBE": -1.72}, {"member": "RuAl(110)", "note": "Its cell has 79 Å², with an electrode strained by up to 3%. The film is reconstructed at the face that the polarisation points towards, which can move a barrier by several tenths of an eV.", "r²SCAN+rVV10": 0.17, "PBEsol": 0.29, "LDA": 0.37, "RPBE": 0.1}, {"member": "Si-ended CoSi₂(001)", "note": "Its cell has 26 Å², with an electrode strained by up to 5%.", "r²SCAN+rVV10": 0.54, "PBEsol": 0.6, "LDA": 0.65, "RPBE": 0.55}, {"member": "Ta-ended TaN(111)", "note": "Its cell has 79 Å², with an electrode strained by up to 3%. It has doubts on a distorted electrode.", "r²SCAN+rVV10": 0.82, "PBEsol": 0.79, "LDA": 0.72, "RPBE": 0.99}, {"member": "Ti-ended TiN(111)", "note": "Its cell has 79 Å², with an electrode strained by up to 1%. The film is reconstructed at the face that the polarisation points towards, which can move a barrier by several tenths of an eV. It has doubts on spin.", "r²SCAN+rVV10": 0.95, "PBEsol": 0.92, "LDA": 0.97, "RPBE": 0.83}, {"member": "W(110)", "note": "Its cell has 79 Å², with an electrode strained by up to 2%.", "r²SCAN+rVV10": 0.43, "PBEsol": 0.63, "LDA": 0.71, "RPBE": 0.37}], "agreement": {"margin": 0.05, "all methods": {"on_each_member's_sign": {"agree": 9, "disagree": 0}, "on_each_pair's_order": {"agree": 30, "disagree": 4, "too_close_to_tell": 2}}, "PBEsol against r²SCAN+rVV10": {"on_each_member's_sign": {"agree": 9, "disagree": 0}, "on_each_pair's_order": {"agree": 33, "disagree": 2, "too_close_to_tell": 1}, "mean_difference": 0.122, "mean_absolute_difference_as_percent_of_the_mean_size": 19.4, "mean_absolute_difference_in_changes_between_members_as_percent_of_their_mean_size": 17.9}, "LDA against r²SCAN+rVV10": {"on_each_member's_sign": {"agree": 9, "disagree": 0}, "on_each_pair's_order": {"agree": 33, "disagree": 2, "too_close_to_tell": 1}, "mean_difference": 0.181, "mean_absolute_difference_as_percent_of_the_mean_size": 22.5, "mean_absolute_difference_in_changes_between_members_as_percent_of_their_mean_size": 17.5}, "RPBE against r²SCAN+rVV10": {"on_each_member's_sign": {"agree": 9, "disagree": 0}, "on_each_pair's_order": {"agree": 32, "disagree": 3, "too_close_to_tell": 1}, "mean_difference": -0.00667, "mean_absolute_difference_as_percent_of_the_mean_size": 17.7, "mean_absolute_difference_in_changes_between_members_as_percent_of_their_mean_size": 20.6}}}]}